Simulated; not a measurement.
{"formula": "ClO2F", "space_group": "Cc", "property": "spin–orbit splittings at the band edges", "method": {"name": "r²SCAN with spin–orbit coupling", "program": "dft", "known_error": "In our tests on 11 semiconductors with no atom heavier than tellurium, r²SCAN's split-off energies were typically 5% under the measured ones (in Carrier and Wei, arXiv:cond-mat/0403409), while its gaps are usually too narrow, and its spin splittings have had only one test against measurement (Sakano et al., arXiv:1205.3005)."}, "notes": ["The bands, and so the gap, were made self-consistent with spin–orbit coupling, with no atom moved.", "The remaining notes are on the crystal's structure and ground state.", "In a crystal of molecules, the gap in r²SCAN+rVV10 was typically 35 to 45% narrower than by G₀W₀ in our tests."], "structure": {"cell": {"a": 8.614, "b": 4.956, "c": 6.452, "beta": 117.25}, "sites": [["Cl", "4a", 0, 0.2408, 0], ["O", "4a", 0.0195, 0.0229, 0.5988], ["O", "4a", 0.1526, 0.4058, 0.1058], ["F", "4a", 0.3657, 0.1056, 0.6032]], "relaxed_in": "r²SCAN+rVV10", "starting_structure": "a calculated one from the Alexandria database"}, "values": {"r²SCAN_gap_without_the_coupling_eV": 4.02, "r²SCAN_gap_with_the_coupling_eV": 4.02, "valence_top_at": "Γ", "conduction_bottom_at": "Γ", "valence_spin_splitting_meV": 0, "valence_spin_splitting_coefficient_α_eV_Å": "under 0.05", "conduction_spin_splitting_meV": 0, "conduction_spin_splitting_coefficient_α_eV_Å": "under 0.05"}, "ground_state": {"method": "r²SCAN+rVV10", "program": "dft", "energy_above_hull_meV_per_atom": 6, "magnetic_order": "none"}, "notes_on_the_results": {"notes": ["Without the coupling, neither edge is a threefold level that lies clear of the other bands, so no split-off energy is given.", "Spins at the valence edge: the band's two branches lie within 1 meV of each other. Near Γ they have no splitting that is linear in k, or one with a coefficient under 0.05 eV Å. The fit gives about 0.013, which is too small to be resolved here.", "Spins at the conduction edge: the band's two branches lie within 1 meV of each other. Near Γ they have no splitting that is linear in k, or one with a coefficient under 0.05 eV Å. The fit gives about 0.009, which is too small to be resolved here.", "The remaining notes are on the crystal's structure and ground state.", "The crystal lies 6 meV per atom above another structure of this formula, one from our own calculations in space group P2_12_12_1."]}, "run_times": {"this_property": ["r²SCAN single point, 2 runs (8 atoms): 8 s (72 k-points) and 17 s (320 k-points) on 4 vCPUs (Intel Xeon).", "r²SCAN single point with band energies, 2 runs (8 atoms, 72 k-points): 7 s (bands at 5 k-points) and 21 s (bands at 168 k-points) on 4 vCPUs (Intel Xeon).", "r²SCAN+SOC single point with band energies (8 atoms, 72 k-points, with a search for the band edges over many further k-points): 24 s on 16 vCPUs (Intel Xeon).", "Together these used 9.9 vCPU-minutes."]}}